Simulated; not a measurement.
{"material": "amorphous Si₇₆Al₂₄ oxide", "family": "silicate glasses and oxynitrides", "design": {"base": "Si", "second": "Al", "second_percent": 24, "third": null, "third_percent": 0, "fourth": null, "fourth_percent": 0, "nitrogen": 0}, "nominal_atomic_percent": {"Al": 8.33, "O": 65.28, "Si": 26.39}, "method": "One cell of this glass, which learned potentials quenched from the melt and DFT then relaxed. One cell's values scatter about the glass's. Springs kept the hot anions from pairing. So fast a quench leaves more disorder than a real glass has, and the composition may really crystallise or unmix. VASP then calculated the cells in r²SCAN+rVV10 at one k-point, without spin. A cell counts as relaxed if no force is over 0.15 eV/Å. A learned potential proposes how the ions follow a strain or a field, and directions in which it slides are pinned. That can leave one cell's modulus a fifth too high. The moduli are Voigt's averages, an upper bound. Neighbours are counted within 1.32 times the cation's usual distance to its three nearest anions, and their means are over the cations. The mean bond length averages each kind of bond's median. The formation energy is from the elements' crystals and molecules, whose runs had their own cutoff and k-meshes, with no correction. The electrons' responses are plain r²SCAN's. The spectrum is of independent electrons on a finer mesh, with the empty bands raised by HSE06's shift. Tauc's line is fitted where α is 30,000 to 200,000 per cm, and no gap is given where it ends well below the cells' lowest transitions. The index is at 633 nm, from ε∞ in a finite field, with that spectrum's dispersion.", "check_against_measurements": {"summary": "Against measurements on dense films and bulk glasses of oxides and oxynitrides, this method's mean error, and its root-mean-square error in a change, were: density 1% low and 5% (45 cases); Young's modulus 18% low and 21% (29 cases); index 1% high and 3% (34 cases); dielectric constant κ 3% low and 37% (76 cases); Tauc gap 13% low and 23% (31 cases, and 1 with no value). Over amorphous materials of all sorts, they were 1% high and 2% for 50 bond lengths, and 1% high and 13% for 53 coordination numbers. No formation energy or thermal conductivity was compared.", "properties": {"density": {"bar": "met", "least_change_taken_as_resolved": "12%"}, "Young's modulus": {"bar": "missed, with an error in a change of 21% (23% among films), against a bar of 11% and 64% for predicting no change", "least_change_taken_as_resolved": "26%"}, "refractive index": {"bar": "missed, with an error in a change of 4.1% among films, against a bar of 3.5% and 19% for predicting no change", "least_change_taken_as_resolved": "7%"}, "dielectric constant κ": {"bar": "missed, with an error in a change of 37% (45% among films), against a bar of 15% and 90% for predicting no change", "least_change_taken_as_resolved": "57%"}, "Tauc gap": {"bar": "missed, with an error in a change of 23%, against a bar of 9% and 39% for predicting no change", "least_change_taken_as_resolved": "26%"}, "mean bond length": {"bar": "missed, with an error in a change of 2.7% among films, against a bar of 2% and 22% for predicting no change", "least_change_taken_as_resolved": "4%"}, "mean coordination number": {"bar": "missed, with an error in a change of 13% (15% among films), against a bar of 10% and 69% for predicting no change", "least_change_taken_as_resolved": "17%"}}}, "atoms_in_the_cell": {"Al": 8, "O": 64, "Si": 26}, "density_g_per_cm3": 2.471, "youngs_modulus_gpa": 71.39, "mean_coordination": 4.029, "mean_bond_length_angstrom": 1.649, "formation_energy_ev_per_atom": -2.971, "bulk_modulus_gpa": 52.529, "shear_modulus_gpa": 28.029, "failures": [], "structure_from_the_learned_potential": {"cubic_cell_side_angstrom": 11.003, "positions_angstrom": {"Al": [[10.043, 5.523, 4.076], [7.049, 9.345, 3.206], [1.426, 6.344, 6.563], [9.35, 7.409, 2.028], [5.257, 2.202, 2.602], [4.511, 5.282, 6.957], [4.573, 6.746, 10.28], [6.092, 2.96, 7.992]], "O": [[8.598, 0.704, 6.104], [10.232, 4.723, 9.507], [6.398, 2.897, 9.685], [5.481, 7.549, 5.613], [2.991, 5.781, 6.429], [1.419, 0.457, 1.754], [9.522, 3.095, 6.678], [0.913, 6.027, 8.188], [0.764, 5.558, 4.903], [1.714, 4.777, 2.372], [6.057, 7.654, 10.119], [8.121, 3.865, 0.404], [10.342, 1.114, 3.096], [0.169, 1.076, 6.478], [3.915, 1.182, 2.401], [4.655, 5.758, 0.691], [9.672, 7.45, 9.229], [9.634, 1.154, 8.534], [3.242, 8.391, 4.784], [5.378, 9.132, 3.461], [3.28, 0.139, 0.152], [10.998, 3.612, 3.853], [1.633, 3.563, 8.44], [6.055, 1.337, 7.399], [8.694, 3.175, 2.781], [2.385, 8.092, 7.433], [10.981, 3.111, 1.333], [5.577, 9.737, 7.199], [7.155, 7.637, 7.589], [2.928, 10.027, 8.864], [6.81, 5.243, 2.268], [7.632, 10.531, 8.642], [4.619, 4.07, 2.767], [0.606, 9.668, 3.437], [9.629, 10.006, 10.182], [5.2, 6.034, 8.48], [7.124, 4.057, 7.095], [7.885, 8.181, 2.342], [8.203, 1.22, 10.706], [10.304, 7.953, 0.721], [3.105, 7.517, 9.923], [2.791, 3.723, 4.539], [7.422, 9.228, 5.438], [9.853, 9.635, 5.238], [1.447, 4.815, 10.722], [7.928, 10.787, 3.629], [4.653, 6.629, 3.21], [0.828, 8.756, 9.634], [5.142, 4.771, 5.408], [2.171, 10.406, 6.193], [7.766, 5.772, 9.357], [10.218, 7.383, 3.695], [2.629, 1.971, 6.582], [9.3, 5.658, 7.271], [1.614, 1.01, 4.304], [2.486, 2.675, 0.803], [5.271, 10.957, 9.513], [6.349, 2.208, 1.3], [5.249, 2.344, 4.352], [0.874, 8.062, 5.607], [8.701, 4.971, 4.971], [4.333, 3.614, 7.764], [3.279, 1.634, 9.073], [9.358, 5.585, 2.288]], "Si": [[0.836, 4.778, 9.198], [2.32, 8.852, 6.003], [2.947, 2.734, 7.973], [10.85, 8.675, 4.457], [9.711, 1.532, 6.972], [10.221, 2.674, 2.704], [8.565, 4.417, 6.486], [6.146, 10.949, 8.158], [3.698, 0.19, 9.635], [7.23, 2.524, 10.987], [4.46, 3.733, 4.448], [4.692, 7.901, 4.21], [2.3, 8.56, 9.047], [1.482, 4.391, 3.944], [1.412, 3.86, 1.021], [2.805, 1.143, 1.291], [0.736, 0.269, 3.167], [1.648, 0.907, 5.911], [10.345, 8.541, 10.229], [9.309, 5.914, 8.871], [5.2, 5.503, 2.16], [8.466, 10.474, 5.104], [8.773, 0.223, 9.561], [6.402, 8.544, 6.502], [8.17, 4.459, 1.893], [6.632, 6.816, 8.886]]}}, "structure_relaxed_by_dft": {"cubic_cell_side_angstrom": 10.98, "positions_angstrom": {"Al": [[10.019, 5.513, 4.066], [7.042, 9.346, 3.142], [1.419, 6.338, 6.553], [9.354, 7.384, 2.014], [5.244, 2.189, 2.617], [4.497, 5.266, 6.947], [4.558, 6.715, 10.247], [6.075, 2.947, 7.975]], "O": [[8.585, 0.718, 6.084], [10.201, 4.702, 9.49], [6.384, 2.88, 9.665], [5.469, 7.538, 5.58], [2.978, 5.762, 6.423], [1.4, 0.475, 1.738], [9.522, 3.105, 6.658], [0.904, 6.029, 8.181], [0.755, 5.552, 4.913], [1.711, 4.779, 2.382], [6.031, 7.649, 10.095], [8.114, 3.844, 0.402], [10.308, 1.109, 3.109], [0.179, 1.073, 6.471], [3.897, 1.172, 2.424], [4.642, 5.713, 0.669], [9.635, 7.434, 9.219], [9.605, 1.172, 8.523], [3.234, 8.38, 4.746], [5.379, 9.111, 3.418], [3.285, 0.134, 0.166], [10.967, 3.616, 3.853], [1.634, 3.559, 8.434], [6.025, 1.326, 7.379], [8.662, 3.163, 2.788], [2.392, 8.072, 7.407], [10.958, 3.106, 1.34], [5.554, 9.697, 7.198], [7.138, 7.603, 7.566], [2.94, 10.003, 8.843], [6.79, 5.233, 2.258], [7.625, 10.505, 8.61], [4.61, 4.045, 2.766], [0.607, 9.647, 3.419], [9.616, 9.986, 10.166], [5.176, 6.016, 8.469], [7.109, 4.04, 7.088], [7.893, 8.17, 2.312], [8.172, 1.194, 10.703], [10.32, 7.927, 0.717], [3.092, 7.49, 9.901], [2.786, 3.703, 4.539], [7.406, 9.221, 5.436], [9.832, 9.621, 5.223], [1.437, 4.82, 10.712], [7.905, 10.775, 3.608], [4.626, 6.606, 3.19], [0.822, 8.744, 9.577], [5.138, 4.776, 5.399], [2.178, 10.389, 6.175], [7.738, 5.75, 9.35], [10.2, 7.363, 3.683], [2.636, 1.977, 6.567], [9.273, 5.655, 7.255], [1.614, 1.019, 4.287], [2.494, 2.683, 0.811], [5.277, 10.934, 9.512], [6.324, 2.209, 1.307], [5.247, 2.332, 4.365], [0.876, 8.047, 5.591], [8.666, 4.972, 4.954], [4.33, 3.606, 7.753], [3.273, 1.628, 9.064], [9.343, 5.567, 2.277]], "Si": [[0.83, 4.773, 9.186], [2.328, 8.837, 5.979], [2.945, 2.73, 7.964], [10.828, 8.658, 4.445], [9.697, 1.54, 6.955], [10.191, 2.668, 2.709], [8.543, 4.412, 6.465], [6.132, 10.915, 8.141], [3.701, 0.187, 9.625], [7.212, 2.509, 10.971], [4.455, 3.722, 4.451], [4.685, 7.888, 4.176], [2.302, 8.538, 9.017], [1.481, 4.39, 3.955], [1.413, 3.863, 1.032], [2.802, 1.147, 1.296], [0.73, 0.272, 3.155], [1.656, 0.911, 5.895], [10.332, 8.523, 10.203], [9.279, 5.897, 8.856], [5.178, 5.478, 2.147], [8.441, 10.461, 5.088], [8.757, 0.222, 9.544], [6.388, 8.52, 6.482], [8.148, 4.445, 1.89], [6.614, 6.8, 8.87]]}}, "run_times": ["melt and quench on the learned potential PET-MAD-S 1.6, 6 runs (98 atoms): 2,923 to 3,448 s each on 4 vCPUs (Intel Xeon).", "r²SCAN+rVV10 relaxation in VASP, 6 runs (98 atoms): 267 to 419 s each on 16 vCPUs (AMD EPYC, Intel Xeon).", "r²SCAN response to a field in VASP, 4 runs (98 atoms): 733 to 1,367 s each on 16 vCPUs (AMD EPYC, Intel Xeon).", "r²SCAN+rVV10 force constants in VASP, 4 runs (98 atoms): 367 to 685 s each on 16 vCPUs (AMD EPYC, Intel Xeon).", "r²SCAN+rVV10 elastic constants in VASP, 6 runs (98 atoms): 720 to 1,055 s each on 16 vCPUs (AMD EPYC, Intel Xeon).", "HSE06 levels in VASP, 4 runs (98 atoms): 103 to 165 s each on 16 vCPUs (AMD EPYC, Intel Xeon).", "r²SCAN optical spectrum in VASP, 4 runs (98 atoms): 388 to 696 s each on 16 vCPUs (AMD EPYC, Intel Xeon).", "r²SCAN response to a field in VASP (again, by damped steps, as the Born charges had missed their sum rule), 3 runs (98 atoms): 892 to 2,773 s each on 16 vCPUs (AMD EPYC, Intel Xeon)."]}